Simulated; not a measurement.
{"formula": "HfSnAs2", "space_group": "P-6m2", "property": "optical response and colour of a metal", "method": {"name": "r²SCAN", "program": "dft", "known_error": "In our tests on 21 metals, its reflectance near 633 nm missed the measured one by 4 percentage points in the median, but by 19 to 28 in copper, TiN and AuAl₂, and in an earlier test by 38 in VN."}, "notes": ["The spectrum is that of independent particles, without local fields or spin–orbit coupling. The free electrons' damping isn't calculated, but taken as 0.1 eV. The transitions between bands are smeared by 0.1 eV, and their lifetimes, which would smooth peaks and dips, are left out.", "A reflectance is a flat surface's at normal incidence, and the colour is that of its mirror reflection in daylight. They and ε are means over polarisations. The film is free-standing and has that mean ε, and the sunlight is AM1.5G. The sphere is far smaller than the wavelength, and a value for a range is a mean over photon energy. The dip is the lowest clear local minimum from 390 to 750 nm, and its place is only rough.", "The lowest plasmon is taken as the first energy at which ε₁ rises through zero with an ε₂ under 2, or under 5 if that zero is sharp. The strongest peak of energy loss can lie far higher. Over 8 eV ε₁ often grazes zero, so the plasmon can be many eV wide, and another zero could have counted. Its energy hasn't been tested against measurement.", "The remaining notes are on the crystal's structure and ground state.", "r²SCAN puts grey tin, the reference for Sn, about 0.1 eV per atom too far below white tin, the metal (against the real difference in Mehl et al., arXiv:2010.07168). So a metal's formation energy can be about 0.1 eV too high for each Sn atom, as our fit to measured intermetallics also finds, with a wide scatter. That changes its energy above the hull only where elemental Sn is a competing phase."], "structure": {"cell": {"a": 3.877, "c": 14.197}, "sites": [["Hf", "2g", 0, 0, 0.3827], ["Sn", "2h", "1/3", "2/3", 0.1244], ["As", "1a", 0, 0, 0], ["As", "1d", "1/3", "2/3", 0.5], ["As", "2i", "2/3", "1/3", 0.2788]], "relaxed_in": "r²SCAN", "starting_structure": "a calculated one from the Open Quantum Materials Database"}, "values": {"unscreened_plasma_energy_of_free_electrons_eV": 2.64, "least_unscreened_plasma_energy_over_polarisations_eV": 1.04, "polarisation_of_plasmon_and_onset": "across c", "lowest_plasmon_eV": 17.31, "interband_onset_eV": null, "reflectance_percent": {"450 nm": 54, "550 nm": 50, "633 nm": 52, "650 nm": 53}, "permittivity_at_633_nm": {"ε1": 13, "ε2": 24}, "dip_in_reflectance": {"wavelength_nm": 580, "reflectance_percent": 49}, "interband_ε2": {"0.5 eV": 12, "0.75 eV": 14, "1 eV": 21, "1.25 eV": 28, "1.5 eV": 20, "2 eV": 23, "3 eV": 24, "5 eV": 7.5}, "colour_CIELAB": {"L*": 77, "a*": 0, "b*": -3, "C*": 3}, "sunlight_absorbed_by_an_opaque_piece_percent": 48, "daylight_through_a_10_nm_film_percent": 18, "width_of_hyperbolic_range_eV": 0.18, "absorption_of_a_small_sphere_in_water_um2_per_um3": {"400 to 700 nm": 8.1, "700 to 1350 nm": 3.3}, "mean_interband_ε2_from_800_to_2500_nm": 20}, "ground_state": {"method": "r²SCAN", "program": "dft", "energy_above_hull_meV_per_atom": 88, "magnetic_order": "none"}, "notes_on_the_results": {"notes": ["The free electrons' plasma energy is 2.64 eV (3.2 across c and 1.0 along c). The plasmon is given for light polarised across c, where the crystal conducts best. That polarisation's ε₁ first rises through zero at 0.56 eV, but with an ε₂ of 9.0 that is too damped to count as a plasmon. The lowest zero that is sharp, or has little loss, is the plasmon at 17.31 eV.", "Up to 8 eV, the mean ε₂ of the transitions between bands has local peaks of 28 at 1.2 eV, 29 at 2.6 eV and 35 at 3.4 eV. For light polarised across c, the ε₂ of the transitions between bands is already over 1 at 0.3 eV, the lowest energy that is looked at, so no onset is given. A clear window, in which it stays under 1 just above the plasmon, is looked for only where the plasmon lies under 5 eV.", "At 633 nm, depending on the polarisation, it reflects 51% across c and 55% along c, a contrast of 4 points.", "Between 0.5 and 5 eV, a small sphere of it in water absorbs with its most prominent peak at 0.54 eV, where its cross-section for each volume is 4.3 μm² per μm³ and ε is −2.7 + 9.4i for the polarisation that absorbs most. By 5 eV that cross-section has risen further, to 61. The sphere's plasmon needs ε₁ near −3.5 and a small ε₂.", "From 0.3 eV, the lowest energy that is looked at, to 0.48 eV the crystal is hyperbolic: ε₁ is negative for one polarisation and positive for another, and in both larger in size than ε₂. The loss matters least at 0.30 eV, where ε is −75 + 38i across c and 46 + 32i along c. Its upper end is set by the negative ε₁, and just beyond it ε is −11 + 11i across c."]}, "run_times": {"this_property": ["r²SCAN single point with independent-particle optics (8 atoms, 363 k-points, 134 bands, k·p interpolation between the k-points): 70 s on 4 vCPUs (AMD EPYC)."]}}